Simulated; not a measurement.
{"formula": "Ti2WGa2", "space_group": "P4/mbm", "property": "electric field gradients and quadrupole couplings", "method": {"name": "r²SCAN", "program": "dft", "known_error": "In our tests on 74 crystals, 83 quadrupole couplings of various elements lay typically 10% from the measured ones, and within 25% four times in five, though small ones can be far off."}, "notes": ["The gradients are for atoms at rest. Vzz is the tensor's principal value of largest size. A coupling is the size of eQVzz/h, for the isotope's tabulated quadrupole moment Q (Stone, IAEA, INDC(NDS)-0833, 2021).", "Spin–orbit coupling is left out, which can move the gradients at and beside W. In our tests it moved some heavy elements' by next to nothing, and Bi's in Bi₂Se₃ by over half.", "We haven't compared a gradient at W with measurement, so the known error doesn't cover it."], "caution": "Some of these results are doubtful; see the notes after them.", "values": {"sites": {"Ti": {"Vzz_1e21_V_per_m2": 1.18, "asymmetry": 0.66, "isotope": "49Ti", "quadrupole_coupling_size_MHz": 7.04, "highest_NQR_line_MHz": 1.44}, "W": {"Vzz_1e21_V_per_m2": 11.6, "asymmetry": 0.0}, "Ga": {"Vzz_1e21_V_per_m2": -4.91, "asymmetry": 0.84, "Vzz_axis": "at right angles to c", "isotope": "69Ga", "quadrupole_coupling_size_MHz": 20.3, "highest_NQR_line_MHz": 11.3}}}, "structure": {"cell": {"a": 6.764, "c": 3.398}, "sites": [["Ti", "4g", 0.1771, 0.6771, 0], ["W", "2b", 0, 0, 0.5], ["Ga", "4h", 0.3729, 0.8729, 0.5]], "relaxed_in": "r²SCAN", "starting_structure": "a calculated one from the Alexandria database"}, "ground_state": {"method": "r²SCAN", "program": "dft", "energy_above_hull_meV_per_atom": 77, "magnetic_order": "none"}, "notes_on_the_results": {"notes": ["By Löwdin's projections, Ga's p orbital along the axis of Vzz holds 0.98 electrons, and the two across it 0.85 each on average. These counts move charge from anions to cations, so they compare only between sites with like neighbours, and to about 0.03 electron. In our tests an imbalance of under 0.2 electron followed the gradient poorly.", "At Ti and W, a coarser mesh of k-points may change the gradient by up to a quarter, or by 0.04 × 10²¹ V/m² where it is small.", "Where the asymmetry is near 1, Vzz's sign and axis say little."]}, "run_times": {"this_property": ["r²SCAN single point with electric field gradients (10 atoms, 2,448 k-points): 12 s on 16 vCPUs (AMD EPYC).", "r²SCAN single point with electric field gradients (10 atoms, 1,176 k-points): 38 s on 4 vCPUs (Intel Xeon).", "r²SCAN single point (10 atoms, 576 k-points): 31 s on 4 vCPUs (Intel Xeon).", "Together these used 7.8 vCPU-minutes."]}}